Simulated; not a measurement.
{"formula": "ScPaTiO6", "space_group": "P-31c", "property": "band gap", "method": {"name": "HSE06, without phonons or spin–orbit coupling, but for the values that name the coupling", "program": "dft", "known_error": "In our three tests on gaps that end in an empty f level, HSE06 without spin–orbit coupling lay 0 to 1.1 eV above the measured optical gap."}, "notes": ["The change that spin–orbit coupling makes to the gap is from HSE06 made self-consistent with it.", "The remaining notes are on the crystal's structure and ground state.", "Few compounds of Pa have been made, so a missing competing phase is likelier than usual."], "structure": {"cell": {"a": 5.205, "c": 9.484}, "sites": [["Sc", "2c", "1/3", "2/3", 0.25], ["Pa", "2b", 0, 0, 0], ["Ti", "2d", "2/3", "1/3", 0.25], ["O", "12i", 0.0192, 0.3529, 0.6349]], "relaxed_in": "r²SCAN", "starting_structure": "a calculated one from the Alexandria database"}, "values": {"band_gap_eV": 4.33, "gap_type": "indirect", "valence_top_at": "Γ", "conduction_bottom_at": "M", "least_direct_gap_eV": 4.41, "least_direct_gap_at": "M", "band_gap_with_spin_orbit_eV": 4.3, "least_direct_gap_with_spin_orbit_eV": 4.37}, "ground_state": {"method": "r²SCAN", "program": "dft", "energy_above_hull_meV_per_atom": 52, "band_gap_eV": 3.06, "band_gap_with_spin_orbit_eV": 2.99, "magnetic_order": "none"}, "run_times": {"this_property": ["HSE06 single point (18 atoms, 32 k-points): 26 s on 16 vCPUs (Intel Xeon).", "HSE06+SOC single point (18 atoms, 32 k-points): 5.2 min on 16 vCPUs (Intel Xeon).", "Together these used 90 vCPU-minutes."]}}